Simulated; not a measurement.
{"title": "H₂O breaking the Si–O back bond of (*O)₂SiF₂, with a second H₂O as the proton's relay, on α-cristobalite SiO₂(101) with 4.9 single silanols per nm² (after 1 HF)", "sort": "cleavage of a back bond", "process": "chemical etching, by neutral molecules or atoms in a vacuum, with no ions, light or solvent", "equation": "(*O)₂SiF₂ + H₂O(g) + H₂O(g) → (*O)SiF₂(OH) + *OH + H₂O(g)", "notation": "A star marks an atom that is bound to the rest of the solid, a dot a dangling bond, and (g) one molecule or atom in the gas.", "surface": "α-cristobalite SiO₂(101) with 4.9 single silanols per nm². On the reacting Si atom, F took the place of OH. The surface had already been through (*O)₃SiF + HF(g) → (*O)₂SiF₂ + *OH. Each earlier step gave the lowest such product that a search found, whatever its barrier.", "molecules": ["H₂O, water"], "series": [{"series": "A molecule breaks one of a surface atom's bonds (the proton's relay: H₂O; the surface: α-cristobalite SiO₂(101) with 4.9 single silanols per nm²; the site: 1; the bond: to *O (a back bond); the atom's end groups: F₂; the atom's bonds to the solid: 2; the earlier steps: 1 × HF)", "what_changes": "the etchant", "here": "H₂O"}, {"series": "A molecule breaks one of a surface atom's bonds (the etchant: H₂O; the surface: α-cristobalite SiO₂(101) with 4.9 single silanols per nm²; the site: 1; the bond: to *O (a back bond); the atom's end groups: F₂; the atom's bonds to the solid: 2; the earlier steps: 1 × HF)", "what_changes": "the proton's relay", "here": "H₂O"}, {"series": "A molecule breaks one of a surface atom's bonds (the etchant: H₂O; the proton's relay: H₂O; the atom's end groups: F₂; the atom's bonds to the solid: 2; the earlier steps: 1 × HF; the kind of bond: one to the solid)", "what_changes": "the surface and its site", "here": "α-cristobalite SiO₂(101) with 4.9 single silanols per nm²; site 1; (*O)₂SiF₂; bond to *O (a back bond)"}, {"series": "A molecule breaks one of a surface atom's bonds (the etchant: H₂O; the proton's relay: H₂O; the surface: α-cristobalite SiO₂(101) with 4.9 single silanols per nm²; the site: 1; the atom's end groups at first: F; the kind of bond: one to the solid; the earlier steps' gas: HF)", "what_changes": "the number of earlier steps on that atom", "here": "1, (*O)₂SiF₂, bond to *O (a back bond)"}], "method": {"slab": "The slab was cut from the bulk crystal, with two sheets of tetrahedra. Its lowest layers are held at the bulk's places, and their cut bonds are capped with H. Its top was annealed with the learned potential PET-MAD-S 1.6, and r²SCAN+rVV10 then chose among several forms. For this record DFT relaxed all but the 40 held atoms of the slab's 113 (Si₃₂H₁₆O₆₃F₂), in a periodic cell of 12.86 by 12.86 Å at 99° (1.63 nm²) that is 25 Å high. The cell's sides and the held atoms' places were set beforehand, with our DFT code, another plane-wave PAW code.", "dft": "Plane-wave PAW DFT in VASP 6.6.1, with a cutoff of 500 eV, the Γ point alone, Gaussian smearing of 0.01 eV and a dipole correction. Each gas is one molecule in a box, at the same cutoff. The PAW datasets are VASP's F_GW_new, H_GW, O_GW_new and Si, whose projectors are applied in real space on slabs. Structures were converged on r²SCAN+rVV10's own forces, to 0.03 eV/Å unless a doubt says otherwise, by our optimiser, in which a learned potential only chooses the next point. Each energy is then a single point from a fresh start, with its total moment held at a whole number. Where a closed shell on a slab had orbitals that polarise easily, or a narrow gap, a start with opposed moments was tried too, and a triplet if that won, if the gap was narrow or, in r²SCAN+rVV10, if one atom had filled and empty levels close together. A molecule with a small gap was tried at other total moments. Other methods began from r²SCAN+rVV10's moments, and on a slab kept an open shell's total. The lowest state is given, and that search can miss a lower one. The values in HSE06-D3(BJ), rev-vdW-DF2 and RPBE are such single points on r²SCAN+rVV10's structures, and not those methods' own minima or saddles. RPBE has no dispersion term, so can put a state that dispersion binds, as it does a large adsorbed molecule, far too high. Short launches in RPBE start each run, seed its spins, and print the charges of r²SCAN+rVV10's orbitals, which they then hold still. Their energies and forces, of which VASP can warn, aren't used. HSE06's exact exchange is on VASP's coarser grid (PRECFOCK = Fast), which by an estimate puts about 1% of such cases off by 0.02 to 0.05 eV, or over 10% of a small value.", "search": "Paths were searched with the potential PET-MAD (PET-MAD-S 1.6, learned from r²SCAN without spin), with D3(BJ) added. From 2 choices of reacting atoms it relaxed 179 poses with the bonds half made, tried to climb from 26 of them to saddles, and drove the bonds from 16 other starts, and found 36 paths, repeats included. 8 of the lowest paths were then tried in DFT. The record gives one that runs downhill from the gas if there is one, and otherwise the lowest, preferring those without side reactions. Each saddle has a negative curvature in DFT, and was followed down on both sides. A lower path, or another reaction altogether, may exist. Any barrier between the gas and the path's start wasn't searched for in DFT. Beside those counts, a second search from 40 new starts, with another learned potential, offered DFT two further paths. The path that is given came from it. The lowest product was also sought by a second search, from new starts. Adsorbed forms were then sought again, by 236 relaxations on PET-MAD, this time also keeping those in which a proton passes to a base. DFT relaxed none of the new forms.", "clusters": "A value “on a cluster” is the slab's in HSE06-D3(BJ), plus the named method's less HSE06-D3(BJ)'s on H8F2O4Si2, which is cut from each structure around the reacting atoms, with H on its 4 cut bonds. A gas is its own cluster. Those runs are PySCF's, all-electron and scalar-relativistic (X2C), with density fitting and no counterpoise correction. The functionals are in x2c-TZVPPall with added diffuse functions, and the VV10 and rVV10 terms are evaluated on densities that were converged without them. CCSD(T) is on restricted Hartree–Fock orbitals in x2c-TZVPPall, with a frozen core, and without the empty natural orbitals that MP2 and HSE06 hardly fill. MP2 adds those orbitals and the step to x2c-QZVPPall with diffuse functions, without extrapolating. Whatever the cluster leaves out, such as most of a molecule's binding by dispersion, stays the hybrid's. As a test of the cut, the change from r²SCAN+rVV10 to HSE06-D3(BJ) in the reaction energy differs by 0.03 eV between cluster and slab, or 13% of that value. In six steps of deposition, ωB97M-V's values on a cluster lay a mean 0.07 eV (6%) from its values on the whole slab in our DFT code, mostly binding more, and 0.19 eV (25%) for one adsorption.", "zero_point_terms": "They are harmonic, from the vibrations of 12 atoms at and around the reacting bonds, with all the others held. DFT's are from central differences of 0.03 Å, which soften the turning of an X–H, so that a free H₂'s or HF's reads up to about 200i cm⁻¹. "}, "known_errors": ["Where 17 saddles from the same search were set against experiments, mostly for small molecules on silicon and metals, r²SCAN+rVV10's energy from the gas was off by 0.38 eV on average (70% of their mean size), and too low in 16. Against seven measured activation energies of eliminations from silanes, halodisilanes and germanes in the gas, r²SCAN+rVV10 with zero-point terms was off by 0.18 eV on average (8%), and missed our mark on the changes between like reactions (0.28 eV off, or about 100% of their mean size). On those molecules ωB97M-V (7%) and CCSD(T) (5%) met our marks. The highest step of one atom's removal didn't predict the measured activation energies of eight whole etches of Si and SiO₂, and missed our mark. Three of those, all by halogens or their atoms, had a stage for which no path to a stable product was found, and the other five were off by 0.8 eV on average (about 80%). These checks, and any counts of repeated searches, are from calculations in our DFT code, another code. The quickest 26 of 28 steps that were searched afresh in both codes had the same sort of outcome, though in one a search found only a part of the path. Their r²SCAN+rVV10 barriers and other energies differed by a mean 0.018 eV (under 2%), and by at most 0.05 eV but for two reaction energies (0.13 and 0.28 eV), whose searches probably found different products. The other 2 weren't compared.", "In a random 44 steps with a whole barrier, a harder search from another seed moved that by a mean 0.04 eV (3%), and lowered no highest saddle by over 0.05 eV, but in two it found only a barrier 0.3 or 0.5 eV (5 or 48%) higher. Of eight with a partial or stray path, it lowered one by 1.05 eV (75% of those barriers' mean). Of 11 with no barrier, it gave a saddle in one. ", "Energies are electronic ones, extrapolated to no smearing, with no zero-point, thermal or entropy terms and no spin–orbit coupling. They hold for this slab and coverage, and the slab's size wasn't varied for this case.", "A lower adsorbed form may still lie nearby. ", "A surface that earlier steps prepared may not be in its lowest form. "], "doubts": ["Some of these results are doubtful; see the notes after them."], "reacting_bonds": {"mechanism_searched": "The reacting Si atom gains OH, and the O atom from which it parts gains H. The proton goes by way of a second H₂O, which takes it and gives up one of its own.", "site_and_mechanism": "by a relay", "bonds_to_form": ["Si81–O114", "O117–H115", "O85–H118"], "bonds_to_break": ["O114–H115", "O117–H118", "Si81–O85"]}, "outcome": "One saddle was found on the path. The step's largest rise is from the adsorbed complex to the products apart.", "values": [{"quantity": "barrier, for a later part of the step", "definition": "The energy of the saddle less that of the adsorbed complex. The path itself starts 0.70 eV above the latter, and no barrier between those two was calculated.", "eV": {"r²SCAN+rVV10": 0.86, "CCSD(T) on a cluster": 1.15, "HSE06-D3(BJ)": 0.98, "rev-vdW-DF2": 0.89, "RPBE": 1.15, "ωB97M-V on a cluster": 1.03}, "agreement": "The slab's 3 methods with dispersion span 0.12 eV, or 14% of r²SCAN+rVV10's value.", "zero_point_term_to_add_eV": {"r²SCAN+rVV10": -0.06}}, {"quantity": "saddle's energy from the gas, for a later part of the step", "definition": "The energy of the saddle less that of the reactants apart. It's negative where the saddle lies below the gas's level.", "eV": {"r²SCAN+rVV10": -0.59, "CCSD(T) on a cluster": -0.18, "HSE06-D3(BJ)": -0.36, "rev-vdW-DF2": -0.44, "RPBE": 0.56, "ωB97M-V on a cluster": -0.32}, "agreement": "The slab's 3 methods with dispersion agree on the sign, and span 0.23 eV, or 39% of r²SCAN+rVV10's value. RPBE, without dispersion, has the opposite sign to r²SCAN+rVV10.", "zero_point_term_to_add_eV": {"r²SCAN+rVV10": 0.16}}, {"quantity": "reverse barrier, for a part of the step", "definition": "The energy of the saddle less that of the path's end.", "eV": {"r²SCAN+rVV10": 0.29, "CCSD(T) on a cluster": 0.49, "HSE06-D3(BJ)": 0.38, "rev-vdW-DF2": 0.29, "RPBE": 0.56, "ωB97M-V on a cluster": 0.42}, "agreement": "The slab's 3 methods with dispersion span 0.09 eV, or 31% of r²SCAN+rVV10's value.", "zero_point_term_to_add_eV": {"r²SCAN+rVV10": -0.02}}, {"quantity": "largest rise", "definition": "Each method's own largest rise from one state to a later one, between the reactants and the products, among the states that it calculated. In r²SCAN+rVV10 it's from the adsorbed complex to the products apart.", "eV": {"r²SCAN+rVV10": 1.19, "CCSD(T) on a cluster": 1.21, "HSE06-D3(BJ)": 1.19, "rev-vdW-DF2": 1.18, "RPBE": 1.15, "ωB97M-V on a cluster": 1.17}, "agreement": "The slab's 3 methods with dispersion span 0.01 eV, or 1% of r²SCAN+rVV10's value.", "zero_point_term_to_add_eV": {"r²SCAN+rVV10": -0.13}}, {"quantity": "adsorption energy", "definition": "The energy of the adsorbed complex less that of the reactants apart. It's negative where the gas binds, before it reacts. Only places near the reacting sites were searched.", "eV": {"r²SCAN+rVV10": -1.44, "CCSD(T) on a cluster": -1.33, "HSE06-D3(BJ)": -1.34, "rev-vdW-DF2": -1.33, "RPBE": -0.59, "ωB97M-V on a cluster": -1.36}, "agreement": "The slab's 3 methods with dispersion agree on the sign, and span 0.11 eV, or 8% of r²SCAN+rVV10's value. RPBE, without dispersion, has the same sign as r²SCAN+rVV10.", "zero_point_term_to_add_eV": {"r²SCAN+rVV10": 0.22}}, {"quantity": "reaction energy", "definition": "The energy of the products apart less that of the reactants apart. It's negative where the step releases energy. The surface after was relaxed from this path's end, and may not be in its lowest form.", "eV": {"r²SCAN+rVV10": -0.26, "CCSD(T) on a cluster": -0.12, "HSE06-D3(BJ)": -0.16, "rev-vdW-DF2": -0.15, "RPBE": 0.27, "ωB97M-V on a cluster": -0.19}, "agreement": "The slab's 3 methods with dispersion agree on the sign, and span 0.11 eV, or 42% of r²SCAN+rVV10's value. RPBE, without dispersion, has the opposite sign to r²SCAN+rVV10.", "zero_point_term_to_add_eV": {"r²SCAN+rVV10": 0.09}}, {"quantity": "reaction energy to the lowest product found", "definition": "The same equation's energy, to the lowest product of a separate search over sites and conformers, which a learned potential proposed and DFT relaxed. No path to that product was calculated. This case's series take this value. Its route or site: by a relay. In it O78 is bonded to H118 and Si54; Si81 is bonded to F111, F112, O85 and O114; O114 is bonded to H116 and Si81; H118 is bonded to O78.", "eV": {"r²SCAN+rVV10": -0.33, "HSE06-D3(BJ)": -0.26, "rev-vdW-DF2": -0.28, "RPBE": -0.04}, "agreement": "The slab's 3 methods with dispersion agree on the sign, and span 0.07 eV, or 21% of r²SCAN+rVV10's value. RPBE, without dispersion, has the same sign as r²SCAN+rVV10."}, {"quantity": "reaction energy before anything leaves", "definition": "The energy of the path's end less that of the reactants apart.", "eV": {"r²SCAN+rVV10": -0.88, "CCSD(T) on a cluster": -0.67, "HSE06-D3(BJ)": -0.74, "rev-vdW-DF2": -0.73, "RPBE": 0.01, "ωB97M-V on a cluster": -0.75}, "agreement": "The slab's 3 methods with dispersion agree on the sign, and span 0.15 eV, or 17% of r²SCAN+rVV10's value.", "zero_point_term_to_add_eV": {"r²SCAN+rVV10": 0.19}}, {"quantity": "desorption energy of what leaves", "definition": "The energy of the products apart less that of the path's end. It includes the surface's relaxation afterwards, and no barrier to it was searched for.", "eV": {"r²SCAN+rVV10": 0.62, "CCSD(T) on a cluster": 0.54, "HSE06-D3(BJ)": 0.58, "rev-vdW-DF2": 0.58, "RPBE": 0.26, "ωB97M-V on a cluster": 0.56}, "agreement": "The slab's 3 methods with dispersion agree on the sign, and span 0.04 eV, or 6% of r²SCAN+rVV10's value. RPBE, without dispersion, has the same sign as r²SCAN+rVV10.", "zero_point_term_to_add_eV": {"r²SCAN+rVV10": -0.09}}], "notes": ["Where two minima follow each other on the path, the saddle between them wasn't located. They can differ in conformation or in bonding.", "No rate is given, since the barrier or the vibrations that were calculated don't support one."], "states": {"about": "All of these are r²SCAN+rVV10's, unless a key names another method. An atom's number is its place in the cell, and a bonded neighbour is any atom within about 1.3 times the sum of the covalent radii, which at a saddle can be a mere contact. Energies count from the surface before the step, with any arriving gas far away. An imaginary wavenumber is from DFT's curvature along a direction that the optimiser's model gave, so its size is roughly a lower limit. Stiff vibrations are the harmonic ones above 1300 cm⁻¹, of the atoms around the reacting bonds alone. A slab's gap and edges are those of the whole thin slab at its k-points, surface states and underside included, so they aren't the material's own. Where a molecule has no bound empty level, its LUMO is a state of its box. The dipole is the whole cell's, and is positive where its positive end is on top. Bader's charges are from VASP's smooth valence density, in basins that critic2 found, and in tests lay up to 0.23 e from those of our DFT code (about 6% of Si's, and 10% of H's). ", "in_order": [{"state": "the surface before the step", "is": "a minimum", "lengths_Å": {"Si81–O85": 1.6}, "bonded_neighbours_Å": {"Si81": "F112 1.57, F111 1.58, O85 1.60, O78 1.60", "O85": "Si81 1.60, Si61 1.61"}, "bader_charges_e": {"Si81": 3.28, "O85": -1.62}, "gap_eV": {"r²SCAN+rVV10": 6.62, "HSE06-D3(BJ)": 7.72}, "band_edges_from_the_vacuum_eV": {"r²SCAN+rVV10": {"highest_filled": -8.2, "lowest_empty": -1.59}, "HSE06-D3(BJ)": {"highest_filled": -9.16, "lowest_empty": -1.44}}, "dipole_e_Å": -0.18, "angles_deg": {"Si81–O85–Si61": 159}}, {"state": "the first arriving gas", "is": "a molecule of H₂O", "lengths_Å": {"O114–H115": 0.96}, "stiff_vibrations_per_cm": [1629, 3778, 3882], "bonded_neighbours_Å": {"O114": "H115 0.96, H116 0.96", "H115": "O114 0.96"}, "bader_charges_e": {"O114": -1.25, "H115": 0.62}, "homo_lumo_gap_eV": {"r²SCAN+rVV10": 7.19, "HSE06-D3(BJ)": 7.95}}, {"state": "the second arriving gas", "is": "a molecule of H₂O", "lengths_Å": {"O117–H118": 0.96}, "stiff_vibrations_per_cm": [1629, 3778, 3882], "bonded_neighbours_Å": {"O117": "H118 0.96, H119 0.96", "H118": "O117 0.96"}, "bader_charges_e": {"O117": -1.25, "H118": 0.62}, "homo_lumo_gap_eV": {"r²SCAN+rVV10": 7.19, "HSE06-D3(BJ)": 7.95}}, {"state": "the adsorbed complex", "is": "a minimum off the path, the lowest that was found with the gas whole, which may lie at another site", "energy_eV": -1.44, "lengths_Å": {"O117–H115": 4.36, "O114–H115": 0.98, "O117–H118": 0.96, "O114–H102": 1.6, "O117–H108": 1.6}, "stiff_vibrations_per_cm": [1632, 1666, 3322, 3562, 3742, 3838], "bonded_neighbours_Å": {"H102": "O98 1.01", "H108": "O105 1.00", "O114": "H116 0.97, H115 0.98", "H115": "O114 0.98", "O117": "H118 0.96, H119 0.99", "H118": "O117 0.96"}, "bader_charges_e": {"H102": 0.68, "H108": 0.69, "O114": -1.34, "H115": 0.69, "O117": -1.34, "H118": 0.66, "sum over the atoms from the gas": 0.05}, "gap_eV": {"r²SCAN+rVV10": 6.58, "HSE06-D3(BJ)": 7.73}, "dipole_e_Å": -0.08}, {"state": "the path's start", "is": "a minimum", "energy_eV": -0.74, "lengths_Å": {"Si81–O114": 1.72, "O117–H115": 1.17, "O85–H118": 2.45, "O114–H115": 1.22, "O117–H118": 0.98, "Si81–O85": 1.72}}, {"state": "the saddle", "is": "a saddle", "energy_eV": -0.59, "lengths_Å": {"Si81–O114": 1.66, "O117–H115": 0.98, "O85–H118": 1.21, "O114–H115": 1.8, "O117–H118": 1.21, "Si81–O85": 1.87}, "angles_deg": {"H115–O114–Si81": 123, "O85–Si81–O114": 87, "O114–H115–O117": 131, "H118–O117–H115": 94, "O117–H118–O85": 171, "Si81–O85–H118": 109}, "stiff_vibrations_per_cm": [1478, 1639, 1734, 3337, 3492, 3824], "bonded_neighbours_Å": {"Si81": "F111 1.60, F112 1.72, O78 1.63, O114 1.66, O85 1.87", "O85": "H118 1.21, Si61 1.65, Si81 1.87", "O114": "H116 0.96, Si81 1.66", "H115": "O117 0.98", "O117": "H115 0.98, H119 0.99, H118 1.21", "H118": "O117 1.21, O85 1.21"}, "bader_charges_e": {"Si81": 3.27, "O85": -1.54, "O114": -1.48, "H115": 0.69, "O117": -1.28, "H118": 0.66}, "gap_eV": {"r²SCAN+rVV10": 6.56, "HSE06-D3(BJ)": 7.6}, "dipole_e_Å": 0.07}, {"state": "intermediate 1", "is": "a minimum", "energy_eV": -0.67, "lengths_Å": {"Si81–O114": 1.64, "O117–H115": 0.97, "O85–H118": 1.04, "O114–H115": 2.28, "O117–H118": 1.5, "Si81–O85": 1.99}}, {"state": "the path's end", "is": "a minimum", "energy_eV": -0.88, "lengths_Å": {"Si81–O114": 1.61, "O117–H115": 0.96, "O85–H118": 1.0, "O114–H115": 2.85, "O117–H118": 1.65, "Si81–O85": 2.81}, "stiff_vibrations_per_cm": [1619, 3117, 3500, 3729, 3823], "bonded_neighbours_Å": {"Si81": "F111 1.58, F112 1.60, O78 1.60, O114 1.61", "O85": "H118 1.00, Si61 1.62", "O114": "H116 0.98, Si81 1.61", "H115": "O117 0.96", "O117": "H115 0.96, H119 0.97", "H118": "O85 1.00"}, "bader_charges_e": {"Si81": 3.26, "O85": -1.5, "O114": -1.5, "H115": 0.67, "O117": -1.27, "H118": 0.69}, "gap_eV": {"r²SCAN+rVV10": 6.55, "HSE06-D3(BJ)": 7.59}, "dipole_e_Å": 0.03}, {"state": "the surface after the step", "is": "a minimum", "lengths_Å": {"Si81–O114": 1.6, "O85–H118": 0.96, "Si81–O85": 2.82}, "stiff_vibrations_per_cm": [3618, 3804], "bonded_neighbours_Å": {"Si81": "F111 1.58, F112 1.60, O114 1.60, O78 1.60", "O85": "H118 0.96, Si61 1.63", "O114": "H116 0.97, Si81 1.60", "H118": "O85 0.96"}, "bader_charges_e": {"Si81": 3.26, "O85": -1.44, "O114": -1.48, "H118": 0.66}, "gap_eV": {"r²SCAN+rVV10": 6.58, "HSE06-D3(BJ)": 7.62}, "band_edges_from_the_vacuum_eV": {"r²SCAN+rVV10": {"highest_filled": -8.04, "lowest_empty": -1.46}, "HSE06-D3(BJ)": {"highest_filled": -8.98, "lowest_empty": -1.35}}, "dipole_e_Å": 0.02}, {"state": "the leaving gas", "is": "a molecule of H₂O", "lengths_Å": {"O117–H115": 0.96}, "stiff_vibrations_per_cm": [1632, 3781, 3884], "bonded_neighbours_Å": {"H115": "O117 0.96", "O117": "H115 0.96, H119 0.96"}, "bader_charges_e": {"H115": 0.62, "O117": -1.22}, "homo_lumo_gap_eV": {"r²SCAN+rVV10": 7.2, "HSE06-D3(BJ)": 7.95}}]}, "structures": {"about": "Positions in Å of the reacting groups and the atoms that hold them, with the vacuum along +z. The minima and saddles are r²SCAN+rVV10's. The slab is periodic in its plane, so two bonded atoms may be printed a cell apart.", "the path's start": "Si61 7.28 14.17 11.92; O78 3.82 13.38 12.33; Si81 4.68 13.55 13.70; O85 6.19 13.52 12.88; F111 4.89 15.01 14.34; F112 3.24 13.33 14.64; O114 5.31 12.27 14.66; H115 6.49 11.96 14.60; H116 4.73 11.92 15.35; O117 7.61 11.66 14.42; H118 8.06 12.43 14.04; H119 7.53 11.03 13.65", "the saddle": "Si61 7.37 14.13 11.89; O78 4.05 13.38 12.21; Si81 4.68 13.46 13.72; O85 6.40 13.37 12.98; F111 5.02 14.91 14.31; F112 3.12 13.45 14.45; O114 5.12 12.16 14.64; H115 6.83 11.63 14.87; H116 4.39 11.83 15.18; O117 7.63 11.82 14.35; H118 7.09 12.66 13.67; H119 7.66 11.09 13.68", "the path's end": "Si61 7.48 13.98 11.83; O78 3.61 13.30 12.50; Si81 4.06 13.08 14.02; O85 6.55 13.00 12.71; F111 5.02 14.23 14.51; F112 2.82 13.29 15.00; O114 4.58 11.59 14.33; H115 7.29 11.14 15.06; H116 4.78 11.06 13.53; O117 7.80 11.90 14.78; H118 7.01 12.58 13.50; H119 8.66 11.55 14.51"}, "notes_on_the_results": {"doubts": ["Si81–O85 parted between intermediate 1 and the path's end, where no saddle was located, so the saddles given are those of other parts of the step.", "The path's start lies 0.70 eV above the adsorbed complex. No path up to it was converged, so a higher saddle may lie there.", "At the path's start O114–H115 parted already. No saddle was located for that, and one may lie higher."]}, "run_times": ["search for the lowest product with the learned potential PET-MAD and D3(BJ), 3 runs (113 to 119 atoms): 474 to 625 s each on 16 vCPUs (AMD EPYC).", "relaxations with the learned potential PET-MAD and D3(BJ) (113 atoms): 510 s on 8 vCPUs (AMD EPYC).", "search for the step's paths with the learned potential PET-MAD and D3(BJ) (119 atoms): 5,669 s on 16 vCPUs (AMD EPYC).", "starts for a second search with the learned potential PET-MAD and D3(BJ) (119 atoms): 465 s on 8 vCPUs (AMD EPYC).", "searches for saddles and their ends with a learned potential, and not DFT (119 atoms): 197 s on one shared H100.", "single points on a second search's paths with the learned potential PET-MAD and D3(BJ) (119 atoms): 245 s on 4 vCPUs (AMD EPYC).", "first guesses at the step's saddles with the learned potential PET-MAD and D3(BJ) (116 atoms): 590 s on 16 vCPUs (AMD EPYC).", "relaxations with a learned potential, and not DFT (116 atoms): 93 s on one shared H100.", "checks of the proposed structures with the learned potential PET-MAD and D3(BJ) (116 atoms): 40 s on 8 vCPUs (AMD EPYC).", "search for adsorbed complexes with the learned potential PET-MAD and D3(BJ), 2 runs (119 atoms): 909 to 1,092 s each on 16 vCPUs (AMD EPYC, Intel Xeon).", "single points of a molecule or a capped cluster in HSE06-D3(BJ), ωB97M-V, r²SCAN+rVV10, in a triple-zeta basis, in PySCF, 7 runs (3 to 16 atoms): 8 to 100 s each on 8 vCPUs (AMD EPYC).", "CCSD(T) of a molecule or a capped cluster in a triple-zeta basis, with MP2 in a quadruple-zeta one, in PySCF, 3 runs (3 to 10 atoms): 6 to 84 s each on 8 vCPUs (AMD EPYC).", "CCSD(T) of a molecule or a capped cluster in a triple-zeta basis, with MP2 in a quadruple-zeta one, in PySCF, 4 runs (13 to 16 atoms): 132 to 452 s each on 16 vCPUs (AMD EPYC, Intel Xeon)."]}